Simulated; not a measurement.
{"formula": "Sr3Au2Ga3", "space_group": "Cmcm", "property": "optical response and colour of a metal", "method": {"name": "r²SCAN", "program": "dft", "known_error": "In our tests on 21 metals, its reflectance near 633 nm missed the measured one by 4 percentage points in the median, but by 19 to 28 in copper, TiN and AuAl₂, and in an earlier test by 38 in VN."}, "notes": ["The spectrum is that of independent particles, without local fields or spin–orbit coupling. The free electrons' damping isn't calculated, but taken as 0.1 eV. The transitions between bands are smeared by 0.1 eV, and their lifetimes, which would smooth peaks and dips, are left out.", "A reflectance is a flat surface's at normal incidence, and the colour is that of its mirror reflection in daylight. They and ε are means over polarisations. The film is free-standing and has that mean ε, and the sunlight is AM1.5G. The sphere is far smaller than the wavelength, and a value for a range is a mean over photon energy.", "r²SCAN puts the filled d bands of Au too high, so any transitions from them begin too low, in a true metal by some tenths of an eV.", "The lowest plasmon is taken as the first energy at which ε₁ rises through zero with an ε₂ under 2, or under 5 if that zero is sharp. The strongest peak of energy loss can lie far higher. Over 8 eV ε₁ often grazes zero, so the plasmon can be many eV wide, and another zero could have counted. Its energy hasn't been tested against measurement."], "structure": {"cell": {"a": 4.495, "b": 11.662, "c": 16.448}, "sites": [["Sr", "4c", 0, 0.0674, 0.25], ["Sr", "8f", 0, 0.3546, 0.0934], ["Au", "8f", 0, 0.3535, 0.6175], ["Ga", "4c", 0, 0.7776, 0.25], ["Ga", "8f", 0, 0.0739, 0.0531]], "relaxed_in": "r²SCAN", "starting_structure": "a calculated one from the Alexandria database"}, "values": {"unscreened_plasma_energy_of_free_electrons_eV": 3.04, "least_unscreened_plasma_energy_over_polarisations_eV": 2.05, "polarisation_of_plasmon_and_onset": "along a", "lowest_plasmon_eV": 11.53, "interband_onset_eV": null, "reflectance_percent": {"450 nm": 55, "550 nm": 59, "633 nm": 61, "650 nm": 61}, "permittivity_at_633_nm": {"ε1": -7.5, "ε2": 12}, "interband_ε2": {"0.5 eV": 76, "0.75 eV": 43, "1 eV": 32, "1.25 eV": 22, "1.5 eV": 16, "2 eV": 12, "3 eV": 3.8, "5 eV": 4.9}, "plasmonic_quality_−ε1/ε2_at_633_nm": 0.61, "colour_CIELAB": {"L*": 81, "a*": 0, "b*": 5, "C*": 5}, "sunlight_absorbed_by_an_opaque_piece_percent": 37, "daylight_through_a_10_nm_film_percent": 40, "width_of_hyperbolic_range_eV": 0.0, "absorption_of_a_small_sphere_in_water_um2_per_um3": {"400 to 700 nm": 39, "700 to 1350 nm": 6.6}, "mean_interband_ε2_from_800_to_2500_nm": 34}, "ground_state": {"method": "r²SCAN", "program": "dft", "energy_above_hull_meV_per_atom": 64, "magnetic_order": "none"}, "notes_on_the_results": {"notes": ["The free electrons' plasma energy is 3.04 eV (4.0 along a, 2.1 along b and 2.7 along c). The plasmon is given for light polarised along a, where the crystal conducts best. That polarisation's ε₁ first rises through zero at 3.63 eV, but with an ε₂ of 4.8 that is too damped to count as a plasmon. With such a loss a zero counts only if its width is under a fifth of its energy, and this one's width is 3.25 eV. The lowest zero that is sharp, or has little loss, is the plasmon at 11.53 eV.", "Up to 8 eV, the mean ε₂ of the transitions between bands has a local peak of 5.3 at 3.9 eV. For light polarised along a, the ε₂ of the transitions between bands is already over 1 at 0.3 eV, the lowest energy that is looked at, so no onset is given. A clear window, in which it stays under 1 just above the plasmon, is looked for only where the plasmon lies under 5 eV.", "At 633 nm, depending on the polarisation, it reflects 65% along a, 57% along b and 62% along c, a contrast of 8 points.", "Between 0.5 and 5 eV, a small sphere of it in water absorbs with its most prominent peak at 2.93 eV, where its cross-section for each volume is 74 μm² per μm³ and ε is −2.9 + 3.7i for the polarisation that absorbs most. The sphere's plasmon needs ε₁ near −3.5 and a small ε₂.", "From 4.01 eV to 5.72 eV, ε₁ is negative for one polarisation and positive for another, and that is the widest of several such stretches. But to count as hyperbolic it has to be larger in size than ε₂ in both, and no such range is 0.05 eV wide. Within that stretch it comes nearest at 5.52 eV, where ε is −0.54 + 4.5i along a, 0.72 + 4.9i along b and −0.95 + 4.4i along c."]}, "run_times": {"this_property": ["r²SCAN single point with independent-particle optics (16 atoms, 160 k-points, 40-point k-mesh for the optics, 258 bands, k·p interpolation between the k-points): 55 s on 16 vCPUs (AMD EPYC)."]}}